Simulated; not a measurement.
{"material": "amorphous Si₉₅H₅ at 2.196 g/cm³", "family": "covalent amorphous films", "design": {"base": "Si", "second": "H", "second_percent": 5, "third": null, "third_percent": 0, "fourth": null, "fourth_percent": 0, "packing": 95}, "nominal_atomic_percent": {"H": 5.0, "Si": 95.0}, "method": "One cell of this glass, which learned potentials quenched from the melt and DFT then relaxed. One cell's values scatter about the glass's. Springs hindered gas molecules from forming while it was hot, and where there is Si they also hinder any O from bonding to C or H. The density is an input. So fast a quench leaves far more dangling bonds than a real film has, and the composition may really crystallise or unmix. VASP then calculated the cells in r²SCAN+rVV10 at one k-point, without spin. A cell counts as relaxed if no force is over 0.15 eV/Å. A learned potential proposes how the ions follow a strain or a field, and directions in which it slides are pinned. That can leave one cell's modulus a fifth too high. The moduli are Voigt's averages, an upper bound. Neighbours are counted within 0.4 Å of the sum of their covalent radii but not across four-membered rings, and their means are over the atoms other than hydrogen. The mean bond length averages each kind of bond's median, and leaves out bonds to hydrogen. The formation energy is from the elements' crystals and molecules, whose runs had their own cutoff and k-meshes, with no correction. The electrons' responses are plain r²SCAN's. The spectrum is of independent electrons on a finer mesh, with the empty bands raised by HSE06's shift. The index is at 633 nm, from ε∞ in a finite field, with that spectrum's dispersion. A defect's absorption can pull a cell's index below √ε∞.", "check_against_measurements": {"summary": "Against measurements on deposited films, at their measured densities, this method's mean error, and its root-mean-square error in a change, were: Young's modulus 15% high and 31% (9 cases, and 4 with no value); index 31% high and 76% (10 cases, and 7 with no value); dielectric constant κ 4% low and 23% (13 cases, and 1 with no value). Over amorphous materials of all sorts, they were 1% high and 2% for 50 bond lengths, and 1% high and 13% for 53 coordination numbers. The index did no better than predicting no change. No formation energy or thermal conductivity was compared.", "properties": {"Young's modulus": {"bar": "missed, with an error in a change of 31%, against a bar of 22% and 143% for predicting no change", "least_change_taken_as_resolved": "37%"}, "dielectric constant κ": {"bar": "missed, with an error in a change of 23%, against a bar of 15% and 40% for predicting no change", "least_change_taken_as_resolved": "27%"}, "mean bond length": {"bar": "missed, with an error in a change of 2.7% among films, against a bar of 2% and 22% for predicting no change", "least_change_taken_as_resolved": "4%"}, "mean coordination number": {"bar": "missed, with an error in a change of 13% (15% among films), against a bar of 10% and 69% for predicting no change", "least_change_taken_as_resolved": "17%"}}, "failed": {"refractive index": "an error in a change of 76%, against a bar of 3.5% and 18% for predicting no change"}}, "atoms_in_the_cell": {"H": 6, "Si": 100}, "density_g_per_cm3": 2.196, "youngs_modulus_gpa": 104.639, "mean_coordination": 4.0, "mean_bond_length_angstrom": 2.378, "formation_energy_ev_per_atom": 0.256, "pressure_gpa": -1.931, "bulk_modulus_gpa": 65.142, "shear_modulus_gpa": 42.458, "failures": [], "structure_from_the_learned_potential": {"cubic_cell_side_angstrom": 12.863, "positions_angstrom": {"H": [[11.877, 7.851, 7.307], [4.134, 6.504, 10.767], [3.228, 8.121, 10.822], [7.938, 12.382, 6.98], [10.562, 6.861, 5.71], [2.619, 7.023, 12.753]], "Si": [[7.875, 4.584, 1.97], [0.059, 9.306, 5.355], [6.797, 6.15, 3.432], [0.488, 0.94, 10.992], [0.946, 0.851, 4.781], [3.427, 7.729, 6.539], [10.953, 6.006, 2.196], [3.912, 9.314, 11.376], [9.528, 7.876, 5.32], [9.53, 8.797, 10.28], [9.664, 5.547, 0.226], [3.921, 1.541, 7.978], [4.59, 5.505, 3.919], [7.623, 2.573, 7.579], [10.001, 12.106, 5.189], [10.779, 9.796, 2.104], [1.004, 2.962, 3.724], [2.195, 4.227, 9.216], [12.852, 12.713, 8.827], [0.964, 6.429, 9.012], [4.215, 1.548, 10.336], [8.273, 11.95, 12.28], [6.365, 0.629, 11.047], [3.262, 0.046, 4.461], [9.463, 0.768, 7.112], [3.883, 11.154, 5.955], [7.515, 6.564, 5.622], [10.806, 3.496, 8.987], [6.391, 7.734, 8.904], [1.403, 6.191, 0.088], [5.816, 7.913, 6.653], [12.043, 8.786, 0.469], [0.112, 7.094, 1.823], [5.472, 2.494, 6.492], [10.877, 7.549, 11.773], [5.065, 1.685, 4.255], [5.059, 10.504, 2.197], [4.496, 3.511, 2.683], [6.849, 10.1, 3.619], [2.014, 4.039, 5.589], [2.234, 10.853, 11.05], [3.36, 8.859, 2.485], [11.254, 0.362, 1.69], [3.614, 3.682, 11.106], [10.084, 12.855, 11.097], [1.655, 10.45, 1.905], [12.679, 10.475, 3.366], [4.313, 4.551, 6.038], [0.058, 5.417, 5.451], [11.981, 12.591, 3.838], [11.06, 2.42, 6.872], [4.76, 8.784, 0.602], [5.884, 1.265, 0.652], [0.697, 7.27, 4.173], [3.515, 5.777, 7.909], [2.068, 9.726, 6.726], [10.645, 3.462, 12.589], [3.046, 7.288, 4.206], [6.042, 3.622, 0.799], [5.935, 11.735, 9.267], [7.702, 6.12, 11.787], [7.805, 9.743, 11.619], [12.072, 12.514, 12.441], [6.932, 0.976, 2.941], [6.993, 8.07, 0.225], [12.013, 6.37, 7.473], [8.604, 2.686, 3.165], [9.793, 7.893, 3.024], [3.895, 12.099, 8.086], [6.079, 4.366, 11.229], [0.222, 1.283, 6.986], [11.636, 4.131, 3.589], [5.052, 5.999, 9.714], [7.462, 11.065, 7.575], [8.541, 4.647, 6.622], [2.661, 0.271, 11.513], [3.487, 0.872, 0.798], [7.565, 8.118, 2.493], [9.679, 2.348, 10.762], [9.445, 11.718, 1.53], [2.478, 2.749, 1.859], [1.996, 3.951, 12.831], [10.58, 9.852, 6.138], [8.252, 11.957, 3.503], [8.448, 6.879, 9.638], [6.06, 10.103, 5.861], [9.898, 5.523, 8.299], [12.746, 4.402, 9.926], [5.918, 9.635, 10.221], [9.909, 3.477, 5.063], [1.803, 11.114, 8.737], [9.66, 10.193, 8.308], [10.48, 12.286, 8.863], [12.812, 6.498, 11.101], [1.941, 2.684, 7.491], [0.55, 10.54, 12.654], [10.563, 2.544, 1.874], [3.318, 12.024, 2.317], [7.392, 2.573, 10.095], [0.067, 3.116, 11.811]]}}, "structure_relaxed_by_dft": {"cubic_cell_side_angstrom": 12.863, "positions_angstrom": {"H": [[11.915, 7.933, 7.426], [4.136, 6.533, 10.854], [3.184, 8.145, 10.725], [7.843, 12.421, 6.883], [10.564, 6.871, 5.793], [2.578, 7.067, 12.708]], "Si": [[7.835, 4.507, 2.03], [0.049, 9.269, 5.37], [6.785, 6.151, 3.425], [0.49, 0.974, 10.972], [0.963, 0.88, 4.768], [3.428, 7.704, 6.579], [10.985, 5.993, 2.166], [3.901, 9.297, 11.345], [9.537, 7.865, 5.321], [9.524, 8.877, 10.187], [9.512, 5.347, 0.444], [3.938, 1.551, 7.941], [4.577, 5.506, 3.92], [7.656, 2.577, 7.554], [10.006, 12.13, 5.17], [10.786, 9.768, 2.121], [1.021, 3.017, 3.725], [2.187, 4.283, 9.206], [12.852, 12.733, 8.82], [0.995, 6.492, 9.102], [4.234, 1.552, 10.31], [8.301, 11.929, 12.283], [6.389, 0.626, 11.041], [3.25, 0.049, 4.464], [9.519, 0.814, 7.095], [3.855, 11.119, 5.941], [7.515, 6.569, 5.619], [10.839, 3.491, 8.976], [6.432, 7.734, 8.93], [1.389, 6.209, 0.109], [5.828, 7.905, 6.681], [12.034, 8.78, 0.458], [0.124, 7.114, 1.843], [5.513, 2.48, 6.445], [10.86, 7.651, 11.678], [5.059, 1.665, 4.229], [5.029, 10.476, 2.19], [4.47, 3.513, 2.675], [6.837, 10.078, 3.607], [2.004, 4.081, 5.623], [2.232, 10.855, 11.062], [3.361, 8.798, 2.47], [11.273, 0.322, 1.693], [3.604, 3.685, 11.068], [10.11, 12.862, 11.098], [1.643, 10.404, 1.912], [12.68, 10.459, 3.387], [4.346, 4.518, 6.029], [12.857, 5.369, 5.57], [12.009, 12.594, 3.839], [11.106, 2.475, 6.839], [4.751, 8.753, 0.571], [5.853, 1.222, 0.601], [0.658, 7.208, 4.225], [3.624, 5.734, 7.917], [2.051, 9.698, 6.755], [10.599, 3.393, 12.608], [3.012, 7.264, 4.23], [6.04, 3.579, 0.803], [5.905, 11.739, 9.258], [7.833, 6.179, 11.835], [7.815, 9.74, 11.598], [12.098, 12.531, 12.443], [6.907, 0.917, 2.912], [7.02, 8.101, 0.224], [12.043, 6.44, 7.546], [8.581, 2.591, 3.186], [9.816, 7.851, 3.027], [3.866, 12.11, 8.063], [6.121, 4.376, 11.233], [0.236, 1.294, 6.978], [11.625, 4.062, 3.48], [5.065, 6.05, 9.793], [7.423, 11.118, 7.535], [8.576, 4.669, 6.619], [2.66, 0.284, 11.488], [3.454, 0.858, 0.785], [7.581, 8.108, 2.489], [9.692, 2.348, 10.739], [9.468, 11.685, 1.531], [2.461, 2.749, 1.846], [1.993, 3.962, 12.82], [10.555, 9.869, 6.096], [8.25, 11.928, 3.492], [8.514, 6.895, 9.65], [6.041, 10.084, 5.848], [9.932, 5.535, 8.312], [12.742, 4.452, 9.926], [5.912, 9.643, 10.214], [9.936, 3.504, 5.036], [1.788, 11.119, 8.752], [9.621, 10.261, 8.242], [10.474, 12.325, 8.855], [12.784, 6.543, 11.15], [1.958, 2.69, 7.501], [0.543, 10.542, 12.654], [10.536, 2.473, 1.883], [3.291, 12.004, 2.312], [7.397, 2.577, 10.07], [0.033, 3.138, 11.823]]}}, "run_times": ["melt and quenches on learned NEPs in LAMMPS, and an anneal on PET-MAD-S 1.6, 6 runs (101 to 106 atoms): 4,521 to 5,308 s each on 4 vCPUs (AMD EPYC).", "r²SCAN+rVV10 relaxation in VASP, 6 runs (101 to 106 atoms): 311 to 641 s each on 16 vCPUs (AMD EPYC, Intel Xeon).", "r²SCAN response to a field in VASP, with no result, 3 runs: 37 to 63 s each on 16 vCPUs (AMD EPYC, Intel Xeon).", "r²SCAN+rVV10 elastic constants in VASP, 6 runs (101 to 106 atoms): 507 to 1,060 s each on 16 vCPUs (AMD EPYC, Intel Xeon).", "HSE06 levels in VASP, 4 runs (101 to 106 atoms): 92 to 145 s each on 16 vCPUs (AMD EPYC).", "r²SCAN optical spectrum in VASP, 4 runs (101 to 106 atoms): 282 to 876 s each on 16 vCPUs (AMD EPYC, Intel Xeon).", "r²SCAN response to a field in VASP (105 atoms): 1,238 s on 16 vCPUs (AMD EPYC).", "r²SCAN+rVV10 force constants in VASP (105 atoms): 332 s on 16 vCPUs (AMD EPYC)."]}